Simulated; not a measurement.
{"series": "Hf0.5Zr0.5O2 with n Ce on cation sites, in a cell of 32 formula units, stress-free", "what_changes": "the number n", "about": "These values are gathered from the members' own records, and the series may have further members that aren't given here. A pair of members is compared in the methods that have both. The methods disagree on it if two put it in opposite orders, each by more than any stated margin, and it's otherwise too close to tell if one is within that margin. Signs are counted likewise. A percentage is null where the mean size is within the margin. Agreement between methods doesn't show that they're right.", "quantities": [{"quantity": "the monoclinic (P2₁/c) phase's energy over the polar phase's, in meV per formula unit", "methods_and_checks": ["DFT, from structures that the learned potential PET-MAD proposed. Each semilocal functional has its own relaxations, and any other method is a single point on those of r²SCAN+rVV10. The nearest checks against measurements follow, for r²SCAN+rVV10. The tetragonal phase's energy over the monoclinic's at 0 K, against the heats of that change in hot HfO2 and ZrO2: 28% too high on 2 values (mark 30%); the change is 98% off. This missed our marks. Whether the dopants with which one lab found a high remanent polarisation (Y, La, Sr, Ba, Nd, Sm and Er) favour polar over monoclinic HfO2, at 6.25%, more than those with a low one (Al, Ga, In, Mg, Co and Ni): 42 of 42 pairs go the right way. This met our marks. The order within either group wasn't tested. Which way HfO2's phases move with more Y, Sr, Ba, Mg or Ce, against experiment: 5 of 6 go the right way. This met our marks. The wrong one is Mg's."], "members": [{"member": "n = 0 (Hf16Zr16O64)", "r²SCAN+rVV10": -38.9, "r²SCAN": -55.7, "PBEsol": -56.4, "LDA": -44.2, "HSE06": -65.6}, {"member": "n = 1 (Zr16Hf15CeO64)", "r²SCAN+rVV10": -31.6, "r²SCAN": -48.5, "PBEsol": -49.4, "LDA": -36.7, "HSE06": -58.9}, {"member": "n = 2 (Hf15Zr15Ce2O64)", "r²SCAN+rVV10": -23.9, "r²SCAN": -41.1, "PBEsol": -42.2, "LDA": -28.8, "HSE06": -52.7}, {"member": "n = 3 (Zr15Hf14Ce3O64)", "r²SCAN+rVV10": -16.3, "r²SCAN": -34.0, "PBEsol": -35.2, "LDA": -20.8, "HSE06": -46.7}, {"member": "n = 4 (Hf14Zr14Ce4O64)", "r²SCAN+rVV10": -10.3, "r²SCAN": -28.4, "PBEsol": -29.5, "LDA": -14.6, "HSE06": -41.8}, {"member": "n = 6 (Hf13Zr13Ce6O64)", "note": "No value, as the monoclinic phase distorted past our own limits for counting it as that phase."}, {"member": "n = 8 (Hf12Zr12Ce8O64)", "note": "No value, as the monoclinic phase distorted past our own limits for counting it as that phase."}, {"member": "n = 12 (Ce12Hf10Zr10O64)", "note": "No value, as the polar phase relaxed to a structure nearer to the tetragonal phase."}], "agreement": {"margin": 2.0, "all methods": {"on_each_member's_sign": {"agree": 5, "disagree": 0}, "on_each_pair's_order": {"agree": 10, "disagree": 0}}, "r²SCAN against r²SCAN+rVV10": {"on_each_member's_sign": {"agree": 5, "disagree": 0}, "on_each_pair's_order": {"agree": 10, "disagree": 0}, "mean_difference": -17.3, "mean_absolute_difference_as_percent_of_the_mean_size": 71.7, "mean_absolute_difference_in_changes_between_members_as_percent_of_their_mean_size": 4.7}, "PBEsol against r²SCAN+rVV10": {"on_each_member's_sign": {"agree": 5, "disagree": 0}, "on_each_pair's_order": {"agree": 10, "disagree": 0}, "mean_difference": -18.3, "mean_absolute_difference_as_percent_of_the_mean_size": 75.8, "mean_absolute_difference_in_changes_between_members_as_percent_of_their_mean_size": 6.2}, "LDA against r²SCAN+rVV10": {"on_each_member's_sign": {"agree": 5, "disagree": 0}, "on_each_pair's_order": {"agree": 10, "disagree": 0}, "mean_difference": -4.82, "mean_absolute_difference_as_percent_of_the_mean_size": 19.9, "mean_absolute_difference_in_changes_between_members_as_percent_of_their_mean_size": 3.6}, "HSE06 against r²SCAN+rVV10": {"on_each_member's_sign": {"agree": 5, "disagree": 0}, "on_each_pair's_order": {"agree": 10, "disagree": 0}, "mean_difference": -28.9, "mean_absolute_difference_as_percent_of_the_mean_size": 119.6, "mean_absolute_difference_in_changes_between_members_as_percent_of_their_mean_size": 17.5}}}, {"quantity": "the tetragonal (P4₂/nmc) phase's energy over the polar phase's, in meV per formula unit", "methods_and_checks": ["DFT, from structures that the learned potential PET-MAD proposed. Each semilocal functional has its own relaxations, and any other method is a single point on those of r²SCAN+rVV10. The nearest checks against measurements follow, for r²SCAN+rVV10. The tetragonal phase's energy over the monoclinic's at 0 K, against the heats of that change in hot HfO2 and ZrO2: 28% too high on 2 values (mark 30%); the change is 98% off. This missed our marks. Whether the dopants with which one lab found a high remanent polarisation (Y, La, Sr, Ba, Nd, Sm and Er) favour polar over monoclinic HfO2, at 6.25%, more than those with a low one (Al, Ga, In, Mg, Co and Ni): 42 of 42 pairs go the right way. This met our marks. The order within either group wasn't tested. Which way HfO2's phases move with more Y, Sr, Ba, Mg or Ce, against experiment: 5 of 6 go the right way. This met our marks. The wrong one is Mg's."], "members": [{"member": "n = 0 (Hf16Zr16O64)", "r²SCAN+rVV10": 53.9, "r²SCAN": 56.4, "PBEsol": 50.5, "LDA": 39.2, "HSE06": 54.2}, {"member": "n = 1 (Zr16Hf15CeO64)", "r²SCAN+rVV10": 46.4, "r²SCAN": 49.5, "PBEsol": 42.6, "LDA": 30.0, "HSE06": 47.6}, {"member": "n = 2 (Hf15Zr15Ce2O64)", "r²SCAN+rVV10": 42.0, "r²SCAN": 45.6, "PBEsol": 37.5, "LDA": 23.6, "HSE06": 43.5}, {"member": "n = 3 (Zr15Hf14Ce3O64)", "r²SCAN+rVV10": 31.3, "r²SCAN": 35.8, "PBEsol": 26.7, "LDA": 11.0, "HSE06": 34.9}, {"member": "n = 4 (Hf14Zr14Ce4O64)", "note": "Its own record lists a doubt. Of the Hf and Zr that could have eight bonds in the tetragonal cell, fewer keep them in r²SCAN (61%) than in r²SCAN+rVV10 (100%). So that cell has distorted there, and part of the difference between the functionals is one of structure.", "r²SCAN+rVV10": 30.6, "PBEsol": 25.4, "LDA": 5.3, "HSE06": 34.0}, {"member": "n = 6 (Hf13Zr13Ce6O64)", "note": "Its own record lists a doubt. The cell that is listed as tetragonal is so only on average. It has distorted with the cell's own period, and only 31% of the Hf and Zr that could have eight bonds keep them. An undistorted tetragonal phase would lie higher.", "r²SCAN+rVV10": 5.0, "r²SCAN": 8.5, "PBEsol": 2.8, "LDA": -8.0, "HSE06": 14.0}, {"member": "n = 8 (Hf12Zr12Ce8O64)", "note": "Its own record lists a doubt. Of the Hf and Zr that could have eight bonds in the tetragonal cell, fewer keep them in r²SCAN (50%) than in r²SCAN+rVV10 (79%). So that cell has distorted there, and part of the difference between the functionals is one of structure.", "r²SCAN+rVV10": 0.9, "PBEsol": -3.4, "LDA": -19.1, "HSE06": 6.4}, {"member": "n = 12 (Ce12Hf10Zr10O64)", "note": "No value, as the polar phase relaxed to a structure nearer to the tetragonal phase."}]}, {"quantity": "the polar phase's gap, in eV", "methods_and_checks": ["DFT, from structures that the learned potential PET-MAD proposed. Each semilocal functional has its own relaxations, and any other method is a single point on those of r²SCAN+rVV10. The gap counts a defect's level. The nearest checks against measurements follow. The HSE06 gap, against a film of Hf0.5Zr0.5O2: 6% too high on 1 value (mark 10%). This met our marks."], "members": [{"member": "n = 0 (Hf16Zr16O64)", "r²SCAN+rVV10": 4.58, "r²SCAN": 4.58, "PBEsol": 4.03, "LDA": 4.05, "HSE06": 5.72}, {"member": "n = 1 (Zr16Hf15CeO64)", "r²SCAN+rVV10": 2.42, "r²SCAN": 2.37, "PBEsol": 2.13, "LDA": 2.19, "HSE06": 4.05}, {"member": "n = 2 (Hf15Zr15Ce2O64)", "r²SCAN+rVV10": 2.38, "r²SCAN": 2.34, "PBEsol": 2.1, "LDA": 2.16, "HSE06": 4.0}, {"member": "n = 3 (Zr15Hf14Ce3O64)", "r²SCAN+rVV10": 2.34, "r²SCAN": 2.3, "PBEsol": 2.06, "LDA": 2.12, "HSE06": 3.95}, {"member": "n = 4 (Hf14Zr14Ce4O64)", "r²SCAN+rVV10": 2.3, "r²SCAN": 2.26, "PBEsol": 2.02, "LDA": 2.08, "HSE06": 3.87}, {"member": "n = 6 (Hf13Zr13Ce6O64)", "r²SCAN+rVV10": 2.23, "r²SCAN": 2.2, "PBEsol": 1.96, "LDA": 2.02, "HSE06": 3.79}, {"member": "n = 8 (Hf12Zr12Ce8O64)", "r²SCAN+rVV10": 2.22, "r²SCAN": 2.18, "PBEsol": 1.95, "LDA": 2.01, "HSE06": 3.75}, {"member": "n = 12 (Ce12Hf10Zr10O64)", "note": "No value, as the polar phase relaxed to a structure nearer to the tetragonal phase."}], "agreement": {"margin": 0.03, "all methods": {"on_each_member's_sign": {"agree": 7, "disagree": 0}, "on_each_pair's_order": {"agree": 19, "disagree": 0, "too_close_to_tell": 2}}, "r²SCAN against r²SCAN+rVV10": {"on_each_member's_sign": {"agree": 7, "disagree": 0}, "on_each_pair's_order": {"agree": 19, "disagree": 0, "too_close_to_tell": 2}, "mean_difference": -0.0343, "mean_absolute_difference_as_percent_of_the_mean_size": 1.3, "mean_absolute_difference_in_changes_between_members_as_percent_of_their_mean_size": 2.3}, "PBEsol against r²SCAN+rVV10": {"on_each_member's_sign": {"agree": 7, "disagree": 0}, "on_each_pair's_order": {"agree": 19, "disagree": 0, "too_close_to_tell": 2}, "mean_difference": -0.317, "mean_absolute_difference_as_percent_of_the_mean_size": 12.0, "mean_absolute_difference_in_changes_between_members_as_percent_of_their_mean_size": 11.7}, "LDA against r²SCAN+rVV10": {"on_each_member's_sign": {"agree": 7, "disagree": 0}, "on_each_pair's_order": {"agree": 19, "disagree": 0, "too_close_to_tell": 2}, "mean_difference": -0.263, "mean_absolute_difference_as_percent_of_the_mean_size": 10.0, "mean_absolute_difference_in_changes_between_members_as_percent_of_their_mean_size": 13.3}, "HSE06 against r²SCAN+rVV10": {"on_each_member's_sign": {"agree": 7, "disagree": 0}, "on_each_pair's_order": {"agree": 20, "disagree": 0, "too_close_to_tell": 1}, "mean_difference": 1.52, "mean_absolute_difference_as_percent_of_the_mean_size": 57.7, "mean_absolute_difference_in_changes_between_members_as_percent_of_their_mean_size": 22.5}}}, {"quantity": "the barrier to uniform reversal by the tetragonal structure, in meV per formula unit", "methods_and_checks": ["DFT, from structures that the learned potential PET-MAD proposed. Each semilocal functional has its own relaxations, and any other method is a single point on those of r²SCAN+rVV10. A barrier is its top over the starting state, so it leaves out the larger climb from any lower structure on the way. Barriers have no measured values. The nearest checks against measurements follow, for r²SCAN+rVV10. The steepest slope of a uniform reversal's energy against its polarisation, on the route where it's least, against the coercive fields along c of (111) HfO2 films with Ce, Y or Zr: 7.7 times as large on 5 values (mark 50%). This missed our marks. Films switch by nuclei and moving walls."], "members": [{"member": "n = 0 (Hf16Zr16O64)", "r²SCAN+rVV10": 62.2, "r²SCAN": 61.1, "PBEsol": 59.2, "LDA": 56.9, "HSE06": 59.4}, {"member": "n = 1 (Zr16Hf15CeO64)", "r²SCAN+rVV10": 55.3, "r²SCAN": 54.6, "PBEsol": 51.9, "LDA": 48.8, "HSE06": 53.0}, {"member": "n = 2 (Hf15Zr15Ce2O64)", "r²SCAN+rVV10": 51.2, "r²SCAN": 50.9, "PBEsol": 47.3, "LDA": 43.8, "HSE06": 48.9}, {"member": "n = 3 (Zr15Hf14Ce3O64)", "r²SCAN+rVV10": 43.0, "r²SCAN": 42.9, "PBEsol": 39.5, "LDA": 36.6, "HSE06": 41.8}, {"member": "n = 4 (Hf14Zr14Ce4O64)", "note": "Its own record lists a doubt. In LDA the band by the tetragonal structure settled on another way than in r²SCAN+rVV10, so its top (50.4 meV per formula unit) isn't counted as this route's barrier.", "r²SCAN+rVV10": 40.6, "r²SCAN": 46.8, "PBEsol": 36.4, "HSE06": 39.5}, {"member": "n = 6 (Hf13Zr13Ce6O64)", "r²SCAN+rVV10": 24.1, "r²SCAN": 25.8, "PBEsol": 19.5, "LDA": 13.3, "HSE06": 24.6}, {"member": "n = 8 (Hf12Zr12Ce8O64)", "r²SCAN+rVV10": 14.8, "r²SCAN": 17.5, "PBEsol": 10.6, "LDA": 5.0, "HSE06": 15.8}, {"member": "n = 12 (Ce12Hf10Zr10O64)", "note": "No value, as the polar phase relaxed to a structure nearer to the tetragonal phase."}], "agreement": {"margin": 2.0, "all methods": {"on_each_member's_sign": {"agree": 7, "disagree": 0}, "on_each_pair's_order": {"agree": 20, "disagree": 1}}, "r²SCAN against r²SCAN+rVV10": {"on_each_member's_sign": {"agree": 7, "disagree": 0}, "on_each_pair's_order": {"agree": 20, "disagree": 1}, "mean_difference": 1.2, "mean_absolute_difference_as_percent_of_the_mean_size": 4.4, "mean_absolute_difference_in_changes_between_members_as_percent_of_their_mean_size": 14.3}, "PBEsol against r²SCAN+rVV10": {"on_each_member's_sign": {"agree": 7, "disagree": 0}, "on_each_pair's_order": {"agree": 21, "disagree": 0}, "mean_difference": -3.83, "mean_absolute_difference_as_percent_of_the_mean_size": 9.2, "mean_absolute_difference_in_changes_between_members_as_percent_of_their_mean_size": 3.3}, "HSE06 against r²SCAN+rVV10": {"on_each_member's_sign": {"agree": 7, "disagree": 0}, "on_each_pair's_order": {"agree": 21, "disagree": 0}, "mean_difference": -1.17, "mean_absolute_difference_as_percent_of_the_mean_size": 3.8, "mean_absolute_difference_in_changes_between_members_as_percent_of_their_mean_size": 8.5}, "LDA against r²SCAN+rVV10": {"on_each_member's_sign": {"agree": 6, "disagree": 0}, "on_each_pair's_order": {"agree": 15, "disagree": 0}, "mean_difference": -7.7, "mean_absolute_difference_as_percent_of_the_mean_size": 18.4, "mean_absolute_difference_in_changes_between_members_as_percent_of_their_mean_size": 11.4}}}, {"quantity": "the barrier to uniform reversal across the cation planes, in meV per formula unit", "methods_and_checks": ["DFT, from structures that the learned potential PET-MAD proposed. Each semilocal functional has its own relaxations, and any other method is a single point on those of r²SCAN+rVV10. A barrier is its top over the starting state, so it leaves out the larger climb from any lower structure on the way. Barriers have no measured values. The nearest checks against measurements follow, for r²SCAN+rVV10. The steepest slope of a uniform reversal's energy against its polarisation, on the route where it's least, against the coercive fields along c of (111) HfO2 films with Ce, Y or Zr: 7.7 times as large on 5 values (mark 50%). This missed our marks. Films switch by nuclei and moving walls."], "members": [{"member": "n = 0 (Hf16Zr16O64)", "r²SCAN+rVV10": 148.2, "r²SCAN": 161.8, "PBEsol": 152.4, "LDA": 148.3, "HSE06": 181.5}, {"member": "n = 1 (Zr16Hf15CeO64)", "r²SCAN+rVV10": 146.1, "r²SCAN": 159.5, "PBEsol": 150.6, "LDA": 146.8, "HSE06": 179.3}, {"member": "n = 2 (Hf15Zr15Ce2O64)", "r²SCAN+rVV10": 145.6, "r²SCAN": 158.6, "PBEsol": 149.3, "LDA": 145.4, "HSE06": 177.7}, {"member": "n = 3 (Zr15Hf14Ce3O64)", "r²SCAN+rVV10": 144.7, "r²SCAN": 157.5, "PBEsol": 148.4, "LDA": 145.8, "HSE06": 176.9}, {"member": "n = 4 (Hf14Zr14Ce4O64)", "r²SCAN+rVV10": 144.7, "r²SCAN": 157.0, "PBEsol": 148.8, "LDA": 146.7, "HSE06": 176.1}, {"member": "n = 6 (Hf13Zr13Ce6O64)", "r²SCAN+rVV10": 133.3, "r²SCAN": 145.5, "PBEsol": 138.1, "LDA": 137.1, "HSE06": 164.6}, {"member": "n = 8 (Hf12Zr12Ce8O64)", "r²SCAN+rVV10": 137.9, "r²SCAN": 150.2, "PBEsol": 144.6, "LDA": 145.8, "HSE06": 169.3}, {"member": "n = 12 (Ce12Hf10Zr10O64)", "note": "No value, as the polar phase relaxed to a structure nearer to the tetragonal phase."}], "agreement": {"margin": 2.0, "all methods": {"on_each_member's_sign": {"agree": 7, "disagree": 0}, "on_each_pair's_order": {"agree": 9, "disagree": 0, "too_close_to_tell": 12}}, "r²SCAN against r²SCAN+rVV10": {"on_each_member's_sign": {"agree": 7, "disagree": 0}, "on_each_pair's_order": {"agree": 15, "disagree": 0, "too_close_to_tell": 6}, "mean_difference": 12.8, "mean_absolute_difference_as_percent_of_the_mean_size": 9.0, "mean_absolute_difference_in_changes_between_members_as_percent_of_their_mean_size": 11.5}, "PBEsol against r²SCAN+rVV10": {"on_each_member's_sign": {"agree": 7, "disagree": 0}, "on_each_pair's_order": {"agree": 14, "disagree": 0, "too_close_to_tell": 7}, "mean_difference": 4.53, "mean_absolute_difference_as_percent_of_the_mean_size": 3.2, "mean_absolute_difference_in_changes_between_members_as_percent_of_their_mean_size": 18.7}, "LDA against r²SCAN+rVV10": {"on_each_member's_sign": {"agree": 7, "disagree": 0}, "on_each_pair's_order": {"agree": 9, "disagree": 0, "too_close_to_tell": 12}, "mean_difference": 2.2, "mean_absolute_difference_as_percent_of_the_mean_size": 1.6, "mean_absolute_difference_in_changes_between_members_as_percent_of_their_mean_size": 53.2}, "HSE06 against r²SCAN+rVV10": {"on_each_member's_sign": {"agree": 7, "disagree": 0}, "on_each_pair's_order": {"agree": 15, "disagree": 0, "too_close_to_tell": 6}, "mean_difference": 32.1, "mean_absolute_difference_as_percent_of_the_mean_size": 22.5, "mean_absolute_difference_in_changes_between_members_as_percent_of_their_mean_size": 16.8}}}, {"quantity": "the barrier on the lowest free path found, in meV per formula unit", "methods_and_checks": ["DFT, from structures that the learned potential PET-MAD proposed. Each semilocal functional has its own relaxations, and any other method is a single point on those of r²SCAN+rVV10. A barrier is its top over the starting state, so it leaves out the larger climb from any lower structure on the way. On a free path the rows of atoms needn't reverse in step, so its barrier depends on the cell's size. The main method is r²SCAN+rVV10. The other methods have only the saddle that is highest in the main one. Barriers have no measured values. The nearest checks against measurements follow, for r²SCAN+rVV10. The steepest slope of a uniform reversal's energy against its polarisation, on the route where it's least, against the coercive fields along c of (111) HfO2 films with Ce, Y or Zr: 7.7 times as large on 5 values (mark 50%). This missed our marks. Films switch by nuclei and moving walls."], "members": [{"member": "n = 0 (Hf16Zr16O64)", "r²SCAN+rVV10": 56.8, "r²SCAN": 61.4, "PBEsol": 56.3, "LDA": 55.9}, {"member": "n = 1 (Zr16Hf15CeO64)", "note": "Its rows are in step at its top.", "r²SCAN+rVV10": 54.1, "r²SCAN": 53.9, "PBEsol": 50.6, "LDA": 46.0, "HSE06": 51.9}, {"member": "n = 2 (Hf15Zr15Ce2O64)", "note": "Its rows are in step at its top.", "r²SCAN+rVV10": 49.7, "r²SCAN": 49.4, "PBEsol": 45.5, "LDA": 41.5, "HSE06": 47.3}, {"member": "n = 3 (Zr15Hf14Ce3O64)", "note": "Its own record lists a doubt. The free path's top lies at 1.87 eV a cell in PET-MAD and 1.28 in r²SCAN+rVV10, where an atom has moved 0.56 Å from the path. So the search is a poor guide here, and it wasn't tested that this saddle still joins the two states.", "r²SCAN": 40.5, "PBEsol": 36.5, "LDA": 31.8, "HSE06": 39.5}, {"member": "n = 4 (Hf14Zr14Ce4O64)", "note": "Its own record lists a doubt. The free path's top lies at 1.73 eV a cell in PET-MAD and 1.21 in r²SCAN+rVV10, where an atom has moved 0.55 Å from the path. So the search is a poor guide here, and it wasn't tested that this saddle still joins the two states.", "r²SCAN": 38.8, "PBEsol": 33.8, "LDA": 28.0, "HSE06": 37.6}, {"member": "n = 6 (Hf13Zr13Ce6O64)", "r²SCAN+rVV10": 19.5, "r²SCAN": 19.7, "PBEsol": 16.0, "LDA": 10.4, "HSE06": 20.0}, {"member": "n = 8 (Hf12Zr12Ce8O64)", "note": "Not every route had a reversed state to search towards. Its own record lists a doubt. r²SCAN+rVV10 found no saddle near the free path's top, which was only relaxed across PET-MAD's path, and wasn't relaxed in other functionals.", "r²SCAN+rVV10": 9.0, "HSE06": 11.6}, {"member": "n = 12 (Ce12Hf10Zr10O64)", "note": "No value, as the polar phase relaxed to a structure nearer to the tetragonal phase."}]}, {"quantity": "the polarisation that reverses by the tetragonal structure, in μC/cm²", "methods_and_checks": ["DFT, from structures that the learned potential PET-MAD proposed. Each semilocal functional has its own relaxations, and any other method is a single point on those of r²SCAN+rVV10. The nearest checks against measurements follow, for r²SCAN+rVV10. The polarisation by the tetragonal route, against spontaneous ones inferred from Y-doped HfO2 films: 12% off on 3 values (mark 20%). This met our marks. That polarisation, against √3 times the remanent one of (111) HfO2 films with Ce, Y or Zr: 2.1 times as large on 5 values (mark 20%); the changes are 46% off; 2 of 2 go the right way. This missed our marks. A remanent value counts only the part of a film that is polar and switches."], "members": [{"member": "n = 0 (Hf16Zr16O64)", "r²SCAN+rVV10": 53.8, "r²SCAN": 52.0, "PBEsol": 54.5, "LDA": 56.7}, {"member": "n = 1 (Zr16Hf15CeO64)", "r²SCAN+rVV10": 52.7, "r²SCAN": 50.7, "PBEsol": 53.1, "LDA": 55.2}, {"member": "n = 2 (Hf15Zr15Ce2O64)", "r²SCAN+rVV10": 51.6, "r²SCAN": 49.5, "PBEsol": 51.8, "LDA": 53.8}, {"member": "n = 3 (Zr15Hf14Ce3O64)", "r²SCAN+rVV10": 50.0, "r²SCAN": 47.9, "PBEsol": 50.1, "LDA": 51.9}, {"member": "n = 4 (Hf14Zr14Ce4O64)", "r²SCAN+rVV10": 48.5, "r²SCAN": 46.4, "PBEsol": 48.5, "LDA": 50.1}, {"member": "n = 6 (Hf13Zr13Ce6O64)", "r²SCAN+rVV10": 44.6, "r²SCAN": 42.8, "PBEsol": 44.1, "LDA": 44.6}, {"member": "n = 8 (Hf12Zr12Ce8O64)", "r²SCAN+rVV10": 39.7, "r²SCAN": 38.4, "PBEsol": 38.9, "LDA": 37.9}, {"member": "n = 12 (Ce12Hf10Zr10O64)", "note": "No value, as the polar phase relaxed to a structure nearer to the tetragonal phase."}], "agreement": {"margin": 0.3, "all methods": {"on_each_member's_sign": {"agree": 7, "disagree": 0}, "on_each_pair's_order": {"agree": 21, "disagree": 0}}, "r²SCAN against r²SCAN+rVV10": {"on_each_member's_sign": {"agree": 7, "disagree": 0}, "on_each_pair's_order": {"agree": 21, "disagree": 0}, "mean_difference": -1.89, "mean_absolute_difference_as_percent_of_the_mean_size": 3.9, "mean_absolute_difference_in_changes_between_members_as_percent_of_their_mean_size": 5.4}, "PBEsol against r²SCAN+rVV10": {"on_each_member's_sign": {"agree": 7, "disagree": 0}, "on_each_pair's_order": {"agree": 21, "disagree": 0}, "mean_difference": 0.0143, "mean_absolute_difference_as_percent_of_the_mean_size": 0.8, "mean_absolute_difference_in_changes_between_members_as_percent_of_their_mean_size": 10.6}, "LDA against r²SCAN+rVV10": {"on_each_member's_sign": {"agree": 7, "disagree": 0}, "on_each_pair's_order": {"agree": 21, "disagree": 0}, "mean_difference": 1.33, "mean_absolute_difference_as_percent_of_the_mean_size": 3.8, "mean_absolute_difference_in_changes_between_members_as_percent_of_their_mean_size": 32.0}}}, {"quantity": "the polarisation that reverses across the cation planes, in μC/cm²", "methods_and_checks": ["DFT, from structures that the learned potential PET-MAD proposed. Each semilocal functional has its own relaxations, and any other method is a single point on those of r²SCAN+rVV10. The nearest checks against measurements follow, for r²SCAN+rVV10. The polarisation by the tetragonal route, against spontaneous ones inferred from Y-doped HfO2 films: 12% off on 3 values (mark 20%). This met our marks. That polarisation, against √3 times the remanent one of (111) HfO2 films with Ce, Y or Zr: 2.1 times as large on 5 values (mark 20%); the changes are 46% off; 2 of 2 go the right way. This missed our marks. A remanent value counts only the part of a film that is polar and switches."], "members": [{"member": "n = 0 (Hf16Zr16O64)", "r²SCAN+rVV10": 67.3, "r²SCAN": 68.5, "PBEsol": 67.0, "LDA": 66.7}, {"member": "n = 1 (Zr16Hf15CeO64)", "r²SCAN+rVV10": 67.7, "r²SCAN": 69.2, "PBEsol": 67.7, "LDA": 67.6}, {"member": "n = 2 (Hf15Zr15Ce2O64)", "r²SCAN+rVV10": 68.4, "r²SCAN": 69.9, "PBEsol": 68.6, "LDA": 68.5}, {"member": "n = 3 (Zr15Hf14Ce3O64)", "r²SCAN+rVV10": 69.8, "r²SCAN": 71.1, "PBEsol": 70.0, "LDA": 70.2}, {"member": "n = 4 (Hf14Zr14Ce4O64)", "r²SCAN+rVV10": 70.7, "r²SCAN": 72.1, "PBEsol": 71.1, "LDA": 71.4}, {"member": "n = 6 (Hf13Zr13Ce6O64)", "r²SCAN+rVV10": 73.2, "r²SCAN": 74.4, "PBEsol": 74.2, "LDA": 75.5}, {"member": "n = 8 (Hf12Zr12Ce8O64)", "r²SCAN+rVV10": 76.5, "r²SCAN": 77.2, "PBEsol": 78.0, "LDA": 82.1}, {"member": "n = 12 (Ce12Hf10Zr10O64)", "note": "No value, as the polar phase relaxed to a structure nearer to the tetragonal phase."}], "agreement": {"margin": 0.3, "all methods": {"on_each_member's_sign": {"agree": 7, "disagree": 0}, "on_each_pair's_order": {"agree": 21, "disagree": 0}}, "r²SCAN against r²SCAN+rVV10": {"on_each_member's_sign": {"agree": 7, "disagree": 0}, "on_each_pair's_order": {"agree": 21, "disagree": 0}, "mean_difference": 1.26, "mean_absolute_difference_as_percent_of_the_mean_size": 1.8, "mean_absolute_difference_in_changes_between_members_as_percent_of_their_mean_size": 7.8}, "PBEsol against r²SCAN+rVV10": {"on_each_member's_sign": {"agree": 7, "disagree": 0}, "on_each_pair's_order": {"agree": 21, "disagree": 0}, "mean_difference": 0.429, "mean_absolute_difference_as_percent_of_the_mean_size": 0.7, "mean_absolute_difference_in_changes_between_members_as_percent_of_their_mean_size": 18.6}, "LDA against r²SCAN+rVV10": {"on_each_member's_sign": {"agree": 7, "disagree": 0}, "on_each_pair's_order": {"agree": 21, "disagree": 0}, "mean_difference": 1.2, "mean_absolute_difference_as_percent_of_the_mean_size": 2.0, "mean_absolute_difference_in_changes_between_members_as_percent_of_their_mean_size": 58.7}}}]}